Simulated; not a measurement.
{"formula": "BaCa6O(PO4)4", "space_group": "R-3m", "property": "relaxed structure and formation energy", "method": {"name": "r²SCAN", "program": "dft", "known_error": "On oxides and halides in our tests, it missed measured formation enthalpies by 0.07 eV per atom and volumes by 1% on average. Its competing phases and elements may have used any of our builds. Put on one zero, their energies agreed within 0.13 meV per atom in nine of ten, but about one magnetic run in fifty ended in another state."}, "notes": ["The hull is built from a list of measured and predicted phases of these elements, in the same method. Most of those were relaxed by a learned potential and then loosely by DFT, which in a few left the potential's cell as it was.", "A label such as P1 counts that element's sites, in the structure's order.", "The formation energy is relative to bcc Ba, fcc Ca, black P (measured enthalpies usually start from red P or else from white P, which lies higher) and O₂ molecules.", "Our list of phases has no other structure of this formula, so none was compared.", "The gap in r²SCAN is typically 20 to 30% too narrow, by our tests."], "values": {"formation_energy_eV_per_atom": -3.168, "energy_above_hull_meV_per_atom": 0, "cohesive_energy_eV_per_atom": 5.9, "band_gap_eV": 4.99, "gap_is_direct": true, "least_direct_gap_eV": 4.99, "density_g_per_cm3": 3.53, "volume_Å3_per_atom": 13.0, "magnetic_order": "none", "dimensions_of_bonding": 3, "is_polar": false, "nearest_neighbours_Å": {"P–O": 1.53, "Ca–O": 2.36, "Ba–O": 2.82}, "neighbours": {"Ba": "12 O (6 at 2.82 and 6 at 3.22 Å)", "Ca": "8 O (7 at 2.36 to 2.52 and 1 at 2.99 Å)", "P1 and P2": "4 O at 1.53 to 1.56 Å", "O1": "6 Ca at 2.49 Å", "O2 and O3": "1 P at 1.55 to 1.56 Å and 3 Ca at 2.36 to 2.38 Å", "O4": "1 P at 1.54 Å, 2 Ca at 2.52 Å and 1 Ba at 2.82 Å", "O5": "1 P at 1.53 Å, 3 Ca (2 at 2.38 and 1 at 2.99 Å) and 1 Ba at 3.22 Å"}, "shortest_distances_of_other_pairs_Å": {"Ca–P": 3.08, "Ca–Ca": 3.31, "Ba–P": 3.34}, "lowest_mixture_of_other_formulas": [{"formula": "Ca3(PO4)2", "space_group": "R3", "share_of_atoms": 0.774, "formation_energy_eV_per_atom": -3.138, "structure_is_from": "the Materials Project"}, {"formula": "Ba3(PO4)2", "space_group": "R-3m", "share_of_atoms": 0.155, "formation_energy_eV_per_atom": -3.151, "structure_is_from": "the Materials Project"}, {"formula": "CaO", "space_group": "Fm-3m", "share_of_atoms": 0.071, "formation_energy_eV_per_atom": -3.219, "structure_is_from": "the Materials Project"}], "energy_above_that_mixture_meV_per_atom": -22}, "measured": ["Measured at 294 K, in space group C2/m: a = 12.303 Å, b = 7.105 Å, c = 9.315 Å and β = 116.11° (Komuro et al., Journal of Materials Chemistry C, 2014; COD 7233777). The relaxed volume is 0.4% smaller. The relaxed crystal is more symmetric than the measured one: its atoms are displaced by up to 0.21 Å.", "Measured on BaCa6P4O17 (C2/m): volume 13.06 Å³/atom (294 K, diffraction)."], "structure": {"cell": {"a": 7.094, "c": 25.054}, "sites": [["Ba", "3a", 0, 0, 0], ["Ca", "18h", 0.1553, 0.8447, 0.4361], ["P", "6c", 0, 0, 0.1334], ["P", "6c", 0, 0, 0.317], ["O", "3b", 0, 0, 0.5], ["O", "6c", 0, 0, 0.1951], ["O", "6c", 0, 0, 0.3792], ["O", "18h", 0.1174, 0.8826, 0.7048], ["O", "18h", 0.1187, 0.8813, 0.1146]], "relaxed_in": "r²SCAN", "before_relaxation": {"source": "a measured one from the Crystallography Open Database", "space_group": "C2/m", "cell": {"a": 12.303, "b": 7.105, "c": 9.315, "beta": 116.11}, "sites": [["Ba", "2a", 0, 0, 0], ["Ca", "4i", 0.4077, 0, 0.6883], ["Ca", "8j", 0.1425, 0.2666, 0.693], ["P", "4i", 0.1332, 0, 0.3996], ["P", "4i", 0.3192, 0, 0.9529], ["O", "2d", 0, 0.5, 0.5], ["O", "4i", 0.1799, 0, 0.8923], ["O", "4i", 0.1817, 0, 0.583], ["O", "4i", 0.2471, 0, 0.368], ["O", "4i", 0.3829, 0, 0.1397], ["O", "8j", 0.0534, 0.1749, 0.3364], ["O", "8j", 0.1528, 0.3203, 0.1148]]}}, "notes_on_the_results": {"notes": ["DFT reaches this structure both by itself and after a learned potential has taken the relaxation's first steps. No distortion of lower symmetry was looked for, except any that an order of spins or orbitals brings, so the crystal may be unstable against one.", "The crystal's relaxation began in space group C2/m with 28 atoms in the primitive cell, and ended within 0.03 Å of the higher symmetry of space group R-3m.", "Through its 12 O, Ba shares faces with 2 P, edges with 12 Ca, and corners with 6 Ca and 6 P. Through its 8 O, Ca shares faces with 4 Ca, edges with 2 Ba, 2 Ca and 2 P, and corners with 1 Ba, 1 Ca and 3 P. Through its 4 O, P1 shares a face with 1 Ba, edges with 3 Ca, and corners with 6 Ca. Through its 4 O, P2 shares edges with 3 Ca, and corners with 3 Ba and 3 Ca.", "The relaxed crystal is itself among the listed phases, and the Materials Project or the COD lists a sample in its space group.", "No moments survive from a start with parallel spins.", "The band gap is direct, at Γ. The valence bands are as high at the zone-boundary point k = (0, 0.5, 1), to within 0.01 eV. Here k is in the reciprocal axes of the conventional cell."]}, "run_times": {"relaxation_and_ground_state": ["r²SCAN single point, 2 runs (28 atoms, 24 k-points, spin-polarised): 11 to 21 s each on 4 vCPUs (AMD EPYC).", "r²SCAN relaxation, 3 runs (28 atoms): from 9 s (18 k-points, 5 steps) to 14 s (108 k-points, 2 steps) on 16 vCPUs (AMD EPYC), summing to 37 s.", "r²SCAN single point with band energies, 2 runs (28 atoms, 30 k-points): 12 s (bands at 39 k-points) and 13 s (bands at 67 k-points) on 16 vCPUs (AMD EPYC).", "Together these used 19 vCPU-minutes."]}}